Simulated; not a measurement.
{"formula": "C8H8Br2O2", "space_group": "P2_1/c", "property": "electric field gradients and quadrupole couplings", "method": {"name": "r²SCAN+rVV10", "program": "dft", "known_error": "In our tests on 74 crystals, 83 quadrupole couplings of various elements lay typically 10% from the measured ones, and within 25% four times in five, though small ones can be far off."}, "notes": ["The gradients are for atoms at rest. Vzz is the tensor's principal value of largest size. A coupling is the size of eQVzz/h, for the isotope's tabulated quadrupole moment Q (Stone, IAEA, INDC(NDS)-0833, 2021). A site's number counts its element's sites in the structure's order.", "Our tests had no ²H. Where water or a CH₃, NH₃ or NH₄ group turns, a measured coupling is an average, and can be far smaller.", "The remaining notes are on the crystal's structure and ground state.", "In a crystal of molecules, the gap in r²SCAN+rVV10 was typically 35 to 45% narrower than by G₀W₀ in our tests."], "caution": "Some of these results are doubtful; see the notes after them.", "structure": {"cell": {"a": 6.366, "b": 8.321, "c": 10.662, "beta": 126.31}, "sites": [["C", "4e", 0.0949, 0.026, 0.1564], ["C", "4e", 0.1068, 0.5368, 0.8772], ["C", "4e", 0.1152, 0.0777, 0.9386], ["C", "4e", 0.2063, 0.1017, 0.0917], ["H", "4e", 0.0989, 0.0121, 0.6769], ["H", "4e", 0.135, 0.6649, 0.8687], ["H", "4e", 0.2077, 0.1402, 0.8942], ["H", "4e", 0.2255, 0.5011, 0.9988], ["O", "4e", 0.1987, 0.0572, 0.3069], ["Br", "4e", 0.4959, 0.2391, 0.2198]], "relaxed_in": "r²SCAN+rVV10", "starting_structure": "a measured one from the Crystallography Open Database"}, "values": {"sites": {"C1": {"Vzz_1e21_V_per_m2": -2.57, "asymmetry": 0.44}, "C2": {"Vzz_1e21_V_per_m2": 4.79, "asymmetry": 0.1}, "C3": {"Vzz_1e21_V_per_m2": 1.74, "asymmetry": 0.41}, "C4": {"Vzz_1e21_V_per_m2": 2.99, "asymmetry": 0.83}, "H1": {"Vzz_1e21_V_per_m2": 2.67, "asymmetry": 0.09, "isotope": "2H", "quadrupole_coupling_size_MHz": 0.185, "highest_NQR_line_MHz": 0.142}, "H2": {"Vzz_1e21_V_per_m2": 2.68, "asymmetry": 0.09, "isotope": "2H", "quadrupole_coupling_size_MHz": 0.185, "highest_NQR_line_MHz": 0.143}, "H3": {"Vzz_1e21_V_per_m2": 2.83, "asymmetry": 0.1, "isotope": "2H", "quadrupole_coupling_size_MHz": 0.196, "highest_NQR_line_MHz": 0.152}, "H4": {"Vzz_1e21_V_per_m2": 2.77, "asymmetry": 0.09, "isotope": "2H", "quadrupole_coupling_size_MHz": 0.191, "highest_NQR_line_MHz": 0.148}, "O": {"Vzz_1e21_V_per_m2": 17.5, "asymmetry": 0.73, "isotope": "17O", "quadrupole_coupling_size_MHz": 10.8, "highest_NQR_line_MHz": 2.99}, "Br": {"Vzz_1e21_V_per_m2": 75.8, "asymmetry": 0.14, "Vzz_axis": "towards a neighbouring C", "isotope": "79Br", "quadrupole_coupling_size_MHz": 566, "highest_NQR_line_MHz": 284}}}, "ground_state": {"method": "r²SCAN+rVV10", "program": "dft", "energy_above_hull_meV_per_atom": 279, "magnetic_order": "none"}, "notes_on_the_results": {"notes": ["Among the atoms of Br, Vzz lies along 2 different directions.", "By Löwdin's projections, Br's p orbital along the axis of Vzz holds 1.19 electrons, and the two across it 1.94 each on average. These counts move charge from anions to cations, so they compare only between sites with like neighbours, and to about 0.03 electron. In our tests such counts followed large changes of a gradient, but not always those of about 10%.", "Where the asymmetry is near 1, Vzz's sign and axis say little.", "The remaining notes are on the crystal's structure and ground state.", "Its volume ends 6% smaller than in the measured structure from which it began. The calculation leaves out thermal and zero-point expansion."]}, "run_times": {"this_property": ["r²SCAN+rVV10 single point with electric field gradients (40 atoms, 96 k-points): 15 s on 16 vCPUs (AMD EPYC).", "r²SCAN+rVV10 single point (40 atoms, 96 k-points): 20 s on 16 vCPUs (AMD EPYC).", "Together these used 9.3 vCPU-minutes."]}}